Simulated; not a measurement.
{"formula": "Sc3NbCo8", "space_group": "R3m", "property": "Bader charges", "method": {"name": "r²SCAN, with Bader's analysis of the density", "program": "our DFT code", "known_error": "In our tests on over 100 crystals, our DFT code's and VASP's mean charges of an element differed by 0.01 e in the median, and by about 0.3 e at most, in perchlorates, where our DFT code's match a calculation with all the electrons."}, "notes": ["Sites are numbered by element in the order of the structure's list, and are given only where an element's atoms differ by 0.05 e or more.", "A Bader charge is not an oxidation state: in a salt it's usually smaller, and in an alloy it also counts how the atoms share the space.", "Our own script averages the atoms' charges, and gives any maximum of the density on a bond between two like atoms of a non-metal or metalloid to those atoms.", "Electrons between the atoms, as in an electride, count as an atom's unless the density has a maximum there.", "The remaining notes are on the crystal's structure and ground state.", "r²SCAN puts the magnetic metals Cr, Fe and Co too low in energy beside many of their compounds, so one that has been made can seem unstable, most of all where that element is among its competing phases.", "r²SCAN can give a metal moments that are too large, or that the real one lacks, and can choose the wrong order."], "values": {"mean_charges_e": {"Sc": 1.48, "Nb": 0.89, "Co": -0.67}, "charges_of_unlike_sites_e": {"Co1": -0.6, "Co2": -0.75, "Co3": -0.65, "Co4": -0.68}, "mean_basin_volumes_Å3": {"Sc": 10.4, "Nb": 15.4, "Co": 14.3}}, "structure": {"cell": {"a": 4.844, "c": 23.751}, "sites": [["Sc", "3a", 0, 0, 0], ["Sc", "3a", 0, 0, 0.1253], ["Sc", "3a", 0, 0, 0.4995], ["Nb", "3a", 0, 0, 0.6236], ["Co", "3a", 0, 0, 0.3126], ["Co", "3a", 0, 0, 0.812], ["Co", "9b", 0.1655, 0.8345, 0.8969], ["Co", "9b", 0.1675, 0.8325, 0.3943]], "relaxed_in": "r²SCAN", "starting_structure": "a calculated one from the Alexandria database"}, "ground_state": {"method": "r²SCAN", "program": "our DFT code", "energy_above_hull_meV_per_atom": 30, "magnetic_order": "ferrimagnetic"}, "run_times": {"this_property": ["Our DFT code, r²SCAN single point with Bader charges (12 atoms, 784 k-points, spin-polarised): 87 s on 16 vCPUs (AMD EPYC)."]}}